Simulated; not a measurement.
{"formula": "Zr3Al2O", "space_group": "P4_132", "property": "surface energy and work function", "of": {"face": "(1 1 1)", "terminations": ["Zr3O3, with 3 Zr at 0.69 Å beneath it as cut", "3 Zr, with 3 Al at 0.60 Å beneath it as cut"]}, "method": {"name": "r²SCAN on a slab", "program": "dft", "known_error": "In our r²SCAN tests, work functions were 0.2 eV too low on average and up to 0.7 (37 faces of 16 crystals), and five elements' mean surface energies within 21% of measurement; compounds' are untested."}, "notes": ["The surface stress is rough: in our test on one face of a metal, it went from 0.8 to 1.9 N/m with the mesh and the thickness.", "The cut breaks 28.7 Zr–Al (3.02 to 3.15 Å), 12.8 Zr–Zr (3.11 Å), 6.4 Zr–O (2.30 Å) and 3.2 Al–Al (2.72 Å) bonds per nm², for the two new faces together.", "The slab's two sides differ, so its energy and stress are their means, and any pair of numbers is in the order of the terminations.", "The slab is bare and stoichiometric. A learned potential (PET-OMat) chose its cut and starting positions, from which r²SCAN relaxed it, with its middle held. A reconstruction may have been missed, and no other thickness was tried."], "values": {"mean_surface_energy_J_per_m2": 1.86, "work_function_eV": [3.33, 3.6], "mean_tensile_surface_stress_averaged_over_directions_N_per_m": 1.7, "outer_atoms_move_out_from_slab_middle_A": [{"Zr": -0.09, "O": -0.18}, {"Zr": -0.12}]}, "structure": {"cell": {"a": 7.368}, "sites": [["Zr", "12d", 0.125, 0.2055, 0.4555], ["Al", "8c", 0.0722, 0.0722, 0.0722], ["O", "4a", 0.375, 0.375, 0.375]], "relaxed_in": "r²SCAN", "starting_structure": "a calculated one from the Alexandria database", "slab": {"atoms": 72, "thickness_A": 12.8, "surface_cell": {"a": 10.42, "b": 10.42, "gamma": 60.0}}}, "ground_state": {"method": "r²SCAN", "program": "dft", "energy_above_hull_meV_per_atom": 4, "magnetic_order": "none"}, "notes_on_the_results": {"notes": ["Another cut of this face gives 1.86 J/m², as the mean of its two sides."]}, "run_times": {"this_property": ["The learned potential PET-OMat, first guess at the structure, which DFT may not use (24 atoms): 7 s on 4 vCPUs (AMD EPYC).", "The learned potential PET-OMat, screening and relaxations of candidate slabs, 5 runs: from 48 s (at most 112 atoms, 1 face) to 3.4 min (at most 200 atoms, 3 faces) on 16 vCPUs (AMD EPYC), summing to 9.5 min.", "r²SCAN relaxation in a fixed cell, 5 runs (cell with vacuum): from 53 s (48 atoms, 25 k-points, 5 steps) to 89 s (48 atoms, 20 k-points, 7 steps) on 16 vCPUs (AMD EPYC), summing to 5.8 min.", "r²SCAN single point, 7 runs: from 29 s (24 atoms, 576 k-points) to 87 s (72 atoms, 36 k-points, cell with vacuum) on 16 vCPUs (AMD EPYC), summing to 7.0 min.", "r²SCAN single point (24 atoms, 576 k-points): 6.5 min on 4 vCPUs (Intel Xeon Platinum 8259CL).", "Together these used 6.4 vCPU-hours.", "These runs were for 5 cuts of its faces together."]}}